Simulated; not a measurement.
{"formula": "In8As7P", "space_group": "F-43m", "property": "band gap under pressure", "method": {"name": "r²SCAN+rVV10, from cells of slightly less and more volume with the shape and atoms relaxed, at 0 K", "program": "dft", "known_error": "In our tests of r²SCAN on nine mostly stiff crystals without moments, the gap's dE/d ln V was on average 1.0 eV from the measured one and its dE/dP 7 meV per GPa, though a soft crystal's error per GPa can be many times that."}, "caution": "The crystal's structure or ground state is in some doubt; see the notes after the results.", "structure": {"cell": {"a": 12.114}, "sites": [["In", "16e", 0.1251, 0.1251, 0.1251], ["In", "16e", 0.6228, 0.6228, 0.6228], ["As", "4a", 0, 0, 0], ["As", "24g", 0.5004, 0.25, 0.25], ["P", "4b", 0.5, 0.5, 0.5]], "relaxed_in": "r²SCAN+rVV10", "starting_structure": "an ordered model of a disordered alloy, made by putting other elements into a structure from the Materials Project or the Crystallography Open Database and relaxing it with the learned potential PET-OMat"}, "values": {"gap_slope_with_pressure_meV_per_GPa": 89.0, "gap_slope_with_log_volume_eV": -5.47, "least_direct_gap_slope_with_log_volume_eV": null, "hydrostatic_bulk_modulus_GPa": 61.4}, "ground_state": {"method": "r²SCAN+rVV10", "program": "dft", "energy_above_hull_meV_per_atom": 2, "band_gap_eV": 0.23, "magnetic_order": "none"}, "notes_on_the_results": {"notes": ["With 1% less and more volume (steps of 0.01 in ln V), and the shape and atoms relaxed, the pressure changes by +0.63 and −0.60 GPa, which is a bulk modulus of 61.4 GPa.", "The r²SCAN+rVV10 gap changes by +55 meV when squeezed and by −55 meV when stretched, so dE/d ln V is −5.47 eV and dE/dP is 89.0 meV per GPa.", "The least direct gap is given no slope, since the cell folds the bands of a smaller one.", "The remaining notes are on the crystal's structure and ground state.", "In r²SCAN+rVV10, a gap as narrow as this crystal's is often half the real one, or less."]}, "run_times": {"this_property": ["r²SCAN+rVV10 relaxation in a fixed cell, 3 runs (16 atoms, 5×5×5 k-mesh, 3 steps): 16 to 17 s each on 16 vCPUs (AMD EPYC), summing to 49 s.", "r²SCAN+rVV10 single point with band energies, 3 runs (16 atoms, 4×4×4 k-mesh, bands at 32 k-points): 10 to 14 s each on 16 vCPUs (AMD EPYC), summing to 35 s.", "Together these used 22 vCPU-minutes."]}}